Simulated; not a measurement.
{"formula": "Cs2SiH6", "space_group": "P-3m1", "property": "relaxed structure and formation energy", "method": {"name": "r²SCAN", "program": "dft", "known_error": "On compounds other than oxides and halides in our tests, it missed measured formation enthalpies by 0.06 eV per atom and volumes by 1.6% on average. Its competing phases and elements may have used any of our builds. Put on one zero, their energies agreed within 0.13 meV per atom in nine of ten, but about one magnetic run in fifty ended in another state."}, "notes": ["A learned potential took the relaxation's first steps, and DFT finished it. No distortion of lower symmetry was looked for, except any that an order of spins or orbitals brings, so the crystal may be unstable against one.", "The hull is built from a list of measured and predicted phases of these elements, in the same method. Most of those were relaxed by a learned potential and then loosely by DFT, which in a few left the potential's cell as it was.", "The formation energy leaves out zero-point energy, which matters with so much hydrogen.", "The formation energy is relative to bcc Cs, diamond Si and H₂ molecules.", "The gap in r²SCAN is typically 20 to 30% too narrow, by our tests."], "structure": {"cell": {"a": 5.831, "c": 4.907}, "sites": [["Cs", "2d", "1/3", "2/3", 0.2758], ["Si", "1a", 0, 0, 0], ["H", "6i", 0.1314, 0.8686, 0.8145]], "relaxed_in": "r²SCAN", "before_relaxation": {"source": "a calculated one from the Alexandria database", "space_group": "P-3m1", "cell": {"a": 5.809, "c": 4.851}, "sites": [["Cs", "2d", "1/3", "2/3", 0.2747], ["Si", "1a", 0, 0, 0], ["H", "6i", 0.1324, 0.8676, 0.8111]]}}, "values": {"formation_energy_eV_per_atom": -0.259, "energy_above_hull_meV_per_atom": 26, "cohesive_energy_eV_per_atom": 2.49, "band_gap_eV": 2.77, "gap_is_direct": false, "least_direct_gap_eV": 2.86, "density_g_per_cm3": 3.45, "volume_Å3_per_atom": 16.06, "magnetic_order": "none", "dimensions_of_bonding": 3, "is_polar": false, "nearest_neighbours_Å": {"Si–H": 1.61, "Cs–H": 2.97}, "neighbours": {"Cs": "12 H (6 at 2.97, 3 at 3.05 and 3 at 3.34 Å) [distorted CsH₁₂ anticuboctahedron]", "Si": "6 H at 1.61 Å [SiH₆ octahedron]", "H": "1 Si at 1.61 Å and 4 Cs (2 at 2.97, 1 at 3.05 and 1 at 3.34 Å)"}, "shortest_distances_of_other_pairs_Å": {"Cs–Si": 3.63}, "lowest_mixture_of_other_formulas": [{"formula": "CsSiH3", "space_group": "Pnma", "share_of_atoms": 0.556, "formation_energy_eV_per_atom": -0.209, "structure_is_by_analogy": true}, {"formula": "CsH", "space_group": "Fm-3m", "share_of_atoms": 0.222, "formation_energy_eV_per_atom": -0.26, "structure_is_from": "the Materials Project"}, {"formula": "H2", "share_of_atoms": 0.222}], "energy_above_that_mixture_meV_per_atom": -85}, "notes_on_the_results": {"notes": ["The crystal lies 26 meV per atom above another structure of this formula, one built by analogy with a form of Cs₂PtH₆, in space group Fm-3m. That structure has a formation energy of −0.285 eV per atom and 17.3 Å³ per atom, and is listed with 9 atoms in its primitive cell. On its own mesh of k-points, that structure's gap is 2.8 eV in r²SCAN.", "The relaxed crystal is itself among the listed phases, one from Alexandria.", "No moments survive from a start with parallel spins.", "The band gap is indirect, from a point near k = (0.37, 0, 0.06) to Γ. The least direct gap lies at Γ. Here k is in the reciprocal axes of the conventional cell."]}, "run_times": {"relaxation_and_ground_state": ["The learned potential PET-MAD, first guess at the structure, which DFT may not use (9 atoms): 8 s on 4 vCPUs (AMD EPYC).", "r²SCAN single point, 2 runs (9 atoms): 7 s (80 k-points, spin-polarised) and 9 s (384 k-points) on 4 vCPUs (Intel Xeon).", "r²SCAN relaxation (9 atoms, 80 k-points, 6 steps): 9 s on 4 vCPUs (Intel Xeon).", "r²SCAN single point with band energies, 4 runs (9 atoms, 80 k-points): from 5 s (bands at 12 k-points) to 7 s (bands at 68 k-points) on 4 vCPUs (Intel Xeon), summing to 24 s.", "Together these used 3.8 vCPU-minutes."]}}